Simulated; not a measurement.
{"formula": "SrC2O2N2", "space_group": "R3c", "property": "piezoelectric response", "method": {"name": "r²SCAN, from the Berry phases and stresses of strained cells, the Born charges and the vibrations at Γ, at 0 K", "program": "dft", "known_error": "In our tests of r²SCAN on three crystals like wurtzite, d₃₃ was 2 to 20% from the measured one, and a soft crystal's coefficients, or those whose electrons' and atoms' parts largely cancel, can be much further off."}, "notes": ["The coefficients are the independent ones of one domain, in Voigt's notation, with x along a and y in the plane of a and b. e is for a held strain, and d for a free crystal.", "The remaining notes are on the crystal's structure and ground state.", "The gap in r²SCAN is typically 20 to 30% too narrow, by our tests."], "values": {"largest_longitudinal_e_C_per_m2": null, "largest_longitudinal_d_pC_per_N": null, "largest_shear_d_pC_per_N": null, "size_of_hydrostatic_d_pC_per_N": null, "largest_longitudinal_g_mV_m_per_N": null, "largest_thickness_coupling_k2_percent": null, "largest_shear_thickness_coupling_k2_percent": null, "largest_clamped_film_e31f_C_per_m2": null, "largest_harvesting_figure_GPa": null, "e_C_per_m2": null, "d_pC_per_N": null}, "structure": {"cell": {"a": 11.914, "c": 12.56}, "sites": [["Sr", "18b", 0.0049, 0.3573, 0], ["C", "18b", 0.1204, 0.022, 0.1416], ["C", "18b", 0.1263, 0.0423, 0.8811], ["O", "18b", 0.141, 0.4278, 0.8132], ["O", "18b", 0.1704, 0.4175, 0.5421], ["N", "18b", 0.023, 0.1247, 0.6405], ["N", "18b", 0.0442, 0.1306, 0.3827]], "relaxed_in": "r²SCAN", "starting_structure": "a measured one from the Crystallography Open Database"}, "ground_state": {"method": "r²SCAN", "program": "dft", "energy_above_hull_meV_per_atom": 0, "magnetic_order": "none"}, "notes_on_the_results": {"notes": ["No reliable coefficients were found. With the atoms free, the lowest eigenvalue of the elastic constants, which counts a shear's constant twice, is −9.9 GPa. That rests on the vibration at 40 cm⁻¹, a small error in which would change it greatly, so the calculation can't tell whether the crystal is mechanically stable. The lowest eigenvalue belongs to a strain in the proportions ε₁ = 0.3, ε₂ = −0.3, ε₄ = 1, with x along a and y in the plane of a and b. What the strained cells gave in r²SCAN follows. Those numbers are for a cell that is held in this shape, and don't count as results. Elastic constants, with the atoms free and no field: C₁₁ = 132, C₁₂ = 97.8, C₁₃ = 28.1, C₃₃ = 64.7, C₄₄ = 2.4 and C₁₄ = −12.7 GPa. Piezoelectric stress coefficients, with x along a and y in the plane of a and b: e₁₅ = 0.22, e₂₂ = −0.38, e₃₁ = 0.17 and e₃₃ = −0.21 C/m²."]}, "run_times": {"this_property": ["r²SCAN DFPT Γ-point phonons, permittivity and Born charges with their ground state (42 atoms, 3×3×3 k-mesh, further k-points of its own for the field's response): 3.0 min on 16 vCPUs (AMD EPYC).", "r²SCAN single point with Berry-phase polarisation (42 atoms, 3×3×3 k-mesh): 86 s on 4 vCPUs (AMD EPYC).", "r²SCAN single point with Berry-phase polarisation, 4 runs (42 atoms, 3×3×3 k-mesh): 58 to 62 s each on 16 vCPUs (AMD EPYC), summing to 4.0 min.", "Together these used 2.0 vCPU-hours."]}}